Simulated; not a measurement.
{"formula": "W3MoSe4S4", "space_group": "P3m1", "property": "Raman spectrum", "method": {"name": "harmonic modes at Γ, from force constants by displacements in r²SCAN+rVV10, and Born charges and Raman tensors by perturbation theory in r²SCAN, with Placzek's formula for a powder's areas at 532 nm and 300 K, off resonance", "program": "The DFT code, with our own scripts for the modes, their symmetries and their areas", "known_error": "In our tests on 40 insulators, half of 110 measured Raman lines were met within 1.4%, and nine in ten within 7%; the line of largest area was the one that is measured strongest in 8 of 10 crystals (whose spectra we took from memory), and no efficiency was set against a measured one."}, "notes": ["Strongest means of largest area. Widths aren't calculated, and a narrow line may stand taller.", "Only a few kinds of bond are examined in naming a mode's motion, so it may also stretch others.", "Polar modes are given at their transverse frequencies, with only the Raman area that is scattered within about 15 cm⁻¹ of those. Their longitudinal and oblique waves scatter at other frequencies, and are left out of the lines, the total and the shares.", "Stability away from Γ wasn't calculated.", "The values leave out spin–orbit coupling.", "The remaining notes are on the crystal's structure and ground state.", "With spin–orbit coupling a gap in r²SCAN+rVV10 is usually too narrow, so it needn't be nearer the real one than the gap without."], "caution": "Some of these results are doubtful; see the notes after them.", "values": {"lines_allowed_by_symmetry": 22, "strongest_line_cm-1": 346, "strongest_line_percent_of_area": 30, "strongest_line_efficiency_1e-9_per_cm_per_sr": 1400, "total_efficiency_1e-9_per_cm_per_sr": 4900, "lines": [{"frequency_cm-1": 16, "symmetry": "E", "area_percent_of_strongest": null, "kinetic_energy_and_motion": "W 63%, Se 24%"}, {"frequency_cm-1": 18, "symmetry": "E", "area_percent_of_strongest": null, "kinetic_energy_and_motion": "W 39%, Se 30%, Mo 18%"}, {"frequency_cm-1": 24, "symmetry": "E", "area_percent_of_strongest": null, "kinetic_energy_and_motion": "W 50%, Se 25%"}, {"frequency_cm-1": 28, "symmetry": "A1", "area_percent_of_strongest": null, "kinetic_energy_and_motion": "W 62%, Se 26%"}, {"frequency_cm-1": 31, "symmetry": "A1", "area_percent_of_strongest": null, "kinetic_energy_and_motion": "W 37%, Se 31%, Mo 19%"}, {"frequency_cm-1": 42, "symmetry": "A1", "area_percent_of_strongest": null, "kinetic_energy_and_motion": "W 54%, Se 22%, S 15%"}, {"frequency_cm-1": 172, "symmetry": "E", "area_percent_of_strongest": "<1", "kinetic_energy_and_motion": "Se 100%"}, {"frequency_cm-1": 177, "symmetry": "E", "area_percent_of_strongest": "<1", "kinetic_energy_and_motion": "Se 100%"}, {"frequency_cm-1": 247, "symmetry": "A1", "area_percent_of_strongest": 62, "kinetic_energy_and_motion": "Se 100%; stretches Mo–Se"}, {"frequency_cm-1": 252, "symmetry": "E", "area_percent_of_strongest": 13, "kinetic_energy_and_motion": "Se 54%, W 46%"}, {"frequency_cm-1": 255, "symmetry": "A1", "area_percent_of_strongest": 88, "kinetic_energy_and_motion": "Se 100%"}, {"frequency_cm-1": 290, "symmetry": "E", "area_percent_of_strongest": "<1", "kinetic_energy_and_motion": "S 100%; stretches W–S"}, {"frequency_cm-1": 291, "symmetry": "E", "area_percent_of_strongest": "<1", "kinetic_energy_and_motion": "S 100%; stretches W–S"}, {"frequency_cm-1": 293, "symmetry": "E", "area_percent_of_strongest": 11, "kinetic_energy_and_motion": "Mo 62%, Se 38%; stretches Mo–Se"}, {"frequency_cm-1": 315, "symmetry": "A1", "area_percent_of_strongest": "<1", "kinetic_energy_and_motion": "Se 54%, W 46%"}, {"frequency_cm-1": 346, "symmetry": "E", "area_percent_of_strongest": 6, "kinetic_energy_and_motion": "S 74%, W 26%; stretches W–S"}, {"frequency_cm-1": 346, "symmetry": "E", "area_percent_of_strongest": 100, "kinetic_energy_and_motion": "S 74%, W 26%; stretches W–S"}, {"frequency_cm-1": 360, "symmetry": "A1", "area_percent_of_strongest": "<1", "kinetic_energy_and_motion": "Mo 62%, Se 38%; stretches Mo–Se"}, {"frequency_cm-1": 418, "symmetry": "A1", "area_percent_of_strongest": "<1", "kinetic_energy_and_motion": "S 100%; stretches W–S"}, {"frequency_cm-1": 421, "symmetry": "A1", "area_percent_of_strongest": 57, "kinetic_energy_and_motion": "S 99%; stretches W–S"}, {"frequency_cm-1": 428, "symmetry": "A1", "area_percent_of_strongest": "<1", "kinetic_energy_and_motion": "S 75%, W 25%; stretches W–S"}, {"frequency_cm-1": 431, "symmetry": "A1", "area_percent_of_strongest": "<1", "kinetic_energy_and_motion": "S 76%, W 24%; stretches W–S"}], "optical_modes_by_where_symmetry_allows_them": {"Raman and infrared": "11A1 + 11E"}, "mean_electronic_permittivity": 11.56}, "structure": {"cell": {"a": 3.232, "c": 25.643}, "sites": [["W", "1a", 0, 0, 0], ["W", "1a", 0, 0, 0.4918], ["W", "1b", "1/3", "2/3", 0.2501], ["Mo", "1b", "1/3", "2/3", 0.7416], ["Se", "1a", 0, 0, 0.6759], ["Se", "1a", 0, 0, 0.8072], ["Se", "1b", "1/3", "2/3", 0.0659], ["Se", "1b", "1/3", "2/3", 0.9341], ["S", "1a", 0, 0, 0.1899], ["S", "1a", 0, 0, 0.3102], ["S", "1b", "1/3", "2/3", 0.4316], ["S", "1b", "1/3", "2/3", 0.5519]], "relaxed_in": "r²SCAN+rVV10", "starting_structure": "a calculated one from the Alexandria database"}, "ground_state": {"method": "r²SCAN+rVV10", "program": "dft", "energy_above_hull_meV_per_atom": 14, "magnetic_order": "none"}, "notes_on_the_results": {"notes": ["Its lines under 50 cm⁻¹ aren't counted among the strongest, in the shares or in the efficiencies. They lie close to the laser's own line, and their areas go nearly as the inverse square of an unsure frequency. As calculated, and in percent of the strongest line above 50 cm⁻¹, those areas are under 1 at 16, under 1 at 18, 18 at 24, 1 at 28, under 1 at 31 and under 1 at 42 cm⁻¹.", "The line at 255 cm⁻¹ is 88% as strong as the strongest, so a small error could make them change places.", "For the three strongest lines above 50 cm⁻¹, the sites with at least 15% of the kinetic energy are: S2 (24%), S1 (23%) and W3 (16%) in the E line at 346 cm⁻¹; Se4 (49%) and Se3 (49%) in the A1 line at 255 cm⁻¹; Se2 (49%) and Se1 (49%) in the A1 line at 247 cm⁻¹. An element's sites are numbered in the structure's order.", "With a least direct gap of only 0.99 eV in r²SCAN+rVV10, the Raman strengths are rough, and in our test a gap of 1.2 eV gave ZnO the wrong strongest line. They grow fast as a gap narrows, so any error in the gap shows in them, and a laser of 2.33 eV that is near the real gap, or above it, gives other strengths, by resonance.", "The lowest frequency is too near zero to tell whether the crystal would distort, since for such a vibration a real one under 20 cm⁻¹ can't be told from an imaginary one.", "The remaining notes are on the crystal's structure and ground state.", "The crystal's relaxation moved far from the starting structure.", "At its size, the gap in r²SCAN+rVV10 is typically 20 to 40% too narrow, by our tests, and can be under half the real one."]}, "run_times": {"this_property": ["r²SCAN+rVV10 finite-difference Γ-point phonons with their ground state (12 atoms, 144 k-points): 2.3 min on 16 vCPUs (Intel Xeon).", "r²SCAN DFPT permittivity and Born charges with their ground state (12 atoms, 144 k-points, further k-points of its own for the field's response): 49 s on 16 vCPUs (Intel Xeon).", "r²SCAN DFPT Raman tensors and χ⁽²⁾ with their ground state (12 atoms, 49 k-points, 392-point k-mesh for the density and further k-points of its own for the field's response): 7.9 min on 16 vCPUs (Intel Xeon).", "Together these used 2.9 vCPU-hours."]}}